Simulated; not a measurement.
{"formula": "Tl2RhCl6", "space_group": "R-3", "property": "band gap", "method": {"name": "HSE06, without phonons or spin–orbit coupling", "program": "dft", "known_error": "In our tests HSE06 left no gap in two magnets that are measured to have one of about 1 eV or more."}, "notes": ["The calculation keeps the crystal's symmetry, so it could miss a gap that needs orbitals or charges to order, or atoms to pair.", "Spin–orbit coupling, which is left out, can open a gap in a partly filled 4d or 5d shell.", "An atomic sphere holds only a third to three quarters of a 4d or 5d ion's spin.", "The remaining notes are on the crystal's structure and ground state.", "Without a U, r²SCAN+rVV10 can turn an insulating oxide or halide with moments into a metal.", "The magnetic orders were compared without spin–orbit coupling, which is strong on Rh, and can change which is lowest.", "r²SCAN+rVV10 can give a metal moments that are too large, or that the real one lacks, and can choose the wrong order."], "structure": {"cell": {"a": 6.811, "c": 16.365}, "sites": [["Tl", "6c", 0, 0, 0.2532], ["Rh", "3a", 0, 0, 0], ["Cl", "18f", 0.0143, 0.4733, 0.7479]], "relaxed_in": "r²SCAN+rVV10", "starting_structure": "a calculated one, made by putting other elements into a structure from the Materials Project or the Crystallography Open Database and relaxing it with the learned potential PET-OMat"}, "values": {"band_gap_eV": 0.0}, "ground_state": {"method": "r²SCAN+rVV10", "program": "dft", "energy_above_hull_meV_per_atom": 23, "band_gap_eV": 0.0, "band_gap_with_spin_orbit_eV": 0.0, "magnetic_order": "ferromagnetic"}, "notes_on_the_results": {"notes": ["It isn't counted as a half-metal in HSE06: the majority spin has a gap of 2.67 eV, but the Fermi level lies at or beyond its lower edge."]}, "run_times": {"this_property": ["HSE06 single point with band energies (9 atoms, 4×4×4 k-mesh, bands at 5 k-points, spin-polarised): 28 s on 16 vCPUs (AMD EPYC).", "PBEsol+U single point (9 atoms, 16 k-points, spin-polarised): 5 s on 4 vCPUs (Intel Xeon).", "HSE06 single point (9 atoms, 4×4×4 k-mesh, spin-polarised): 30 s on 16 vCPUs (Intel Xeon).", "Together these used 16 vCPU-minutes."]}}